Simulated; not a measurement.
{"formula": "IrAsSe", "space_group": "P2_13", "property": "relaxed structure and formation energy", "method": {"name": "r²SCAN", "program": "our DFT code", "known_error": "On compounds other than oxides and halides in our tests, it missed measured formation enthalpies by 0.06 eV per atom and volumes by 1.6% on average. Its competing phases and elements may have used any of our builds. Put on one zero, their energies agreed within 0.13 meV per atom in nine of ten, but about one magnetic run in fifty ended in another state."}, "notes": ["A learned potential took the relaxation's first steps, and DFT finished it. No distortion of lower symmetry was looked for, except any that an order of spins or orbitals brings, so the crystal may be unstable against one.", "The values with spin–orbit coupling rest on a further run, with no atom moved. All the others leave it out. In our tests on six compounds, our DFT code and VASP differed by 0.01 eV per atom on average in the coupling's effect on the formation energy.", "The hull is built from a list of measured and predicted phases of these elements, in the same method. Most of those were relaxed by a learned potential and then loosely by DFT, which in a few left the potential's cell as it was.", "In our tests the cohesive energies of 22 transition metals missed by 0.4 eV per atom on average, and a compound carries its elements' errors in proportion.", "The formation energy is relative to fcc Ir, black As (not its usual form) and trigonal Se.", "The relaxed crystal is itself among the listed phases, one from the Materials Project.", "The gap in r²SCAN is typically 20 to 30% too narrow, by our tests."], "values": {"formation_energy_eV_per_atom": -0.61, "energy_above_hull_meV_per_atom": 8, "cohesive_energy_eV_per_atom": 4.78, "band_gap_eV": 1.63, "gap_is_direct": false, "least_direct_gap_eV": 2.07, "density_g_per_cm3": 10.79, "volume_Å3_per_atom": 17.75, "magnetic_order": "none", "formation_energy_with_spin_orbit_eV_per_atom": -0.599, "band_gap_with_spin_orbit_eV": 1.58, "least_direct_gap_with_spin_orbit_eV": 2.02, "dimensions_of_bonding": 3, "is_polar": false, "nearest_neighbours_Å": {"As–Se": 2.44, "Ir–As": 2.46}, "neighbours": {"Ir": "3 As at 2.46 Å and 3 Se at 2.52 Å [IrAs₃Se₃ octahedron, angles 85 to 96°]", "As": "1 Se at 2.44 Å and 3 Ir at 2.46 Å", "Se": "1 As at 2.44 Å and 3 Ir at 2.52 Å"}, "lowest_mixture_of_other_formulas": [{"formula": "IrAs2", "space_group": "P2_1/c", "share_of_atoms": 0.5, "formation_energy_eV_per_atom": -0.555, "structure_is_from": "the Materials Project"}, {"formula": "IrSe2", "space_group": "Pnma", "share_of_atoms": 0.5, "formation_energy_eV_per_atom": -0.416, "structure_is_from": "the Materials Project"}], "energy_above_that_mixture_meV_per_atom": -125}, "measured": ["Measured on IrAsSe (pyrite-type derivative): density 10.97 g/cm³ (298 K, X-ray density)."], "structure": {"cell": {"a": 5.972}, "sites": [["Ir", "4a", 0.005, 0.005, 0.005], ["As", "4a", 0.6193, 0.6193, 0.6193], ["Se", "4a", 0.3831, 0.3831, 0.3831]], "relaxed_in": "r²SCAN", "before_relaxation": {"source": "a calculated one from the Materials Project", "space_group": "P2_13", "cell": {"a": 5.977}, "sites": [["Ir", "4a", 0.0049, 0.0049, 0.0049], ["As", "4a", 0.6191, 0.6191, 0.6191], ["Se", "4a", 0.3833, 0.3833, 0.3833]]}}, "notes_on_the_results": {"notes": ["Through its 3 Se, Ir shares corners with 6 Ir (Ir–Se–Ir 116°). That count leaves out As.", "The crystal lies 8 meV per atom above another structure of this formula, one from OQMD in space group Pca2_1. That structure has a formation energy of −0.619 eV per atom and 17.8 Å³ per atom, and is listed with 12 atoms in its primitive cell. On its own mesh of k-points, that structure's gap is 1.4 eV in r²SCAN.", "No moments survive from a start with parallel spins.", "The band gap is indirect, from a point near k = (0.4, 0.4, 0) to Γ. The least direct gap lies at a point near k = (0.36, 0.01, 0.31). Here k is in the reciprocal axes of the conventional cell."]}, "run_times": {"relaxation_and_ground_state": ["Our DFT code, r²SCAN single point, 3 runs (12 atoms): from 7 s (32 k-points) to 16 s (54 k-points, spin-polarised) on 4 vCPUs (AMD EPYC), summing to 36 s.", "Our DFT code, r²SCAN relaxation (12 atoms, 54 k-points, 5 steps): 16 s on 4 vCPUs (AMD EPYC).", "Our DFT code, r²SCAN single point with band energies, 4 runs (12 atoms, 54 k-points): from 10 s (bands at 15 k-points) to 15 s (bands at 34 k-points) on 4 vCPUs (AMD EPYC), summing to 52 s.", "Our DFT code, r²SCAN+SOC single point with band energies, 2 runs (12 atoms, 32 k-points, bands at 12 k-points): 11 to 13 s each on 16 vCPUs (AMD EPYC).", "Together these used 13 vCPU-minutes."]}}